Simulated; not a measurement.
{"material": "amorphous AlScO₃ on GaN", "family": "amorphous insulators on GaN and silicon carbide", "design": {"channel": "GaN", "host": "Sc", "guest": "Al", "share": 0.5, "nitrogen": 0}, "what": "one cell of amorphous AlScO₃", "formula": "Al23Sc23O69", "method": "Quenched from the melt with the learned potential PET-MAD, which also gave the vibrations, and relaxed with its cell in r²SCAN (our DFT code). The gap with vibrations is from one snapshot, so its difference from the gap at rest is noisy. A gap is at Γ. It passes over one filled level for every 20 anions, and up to as many empty ones that are spread over fewer than ten atoms. Our DFT code is version 0.2.0, and VASP is version 6.6.1, in our patched build r10. PET-MAD gives forces in two ways, as the gradient of its energy and by a quicker direct prediction, which needn't agree with it. This cell was quenched with the gradient, and the glasses in the method's own check against measurements with the direct forces. The optical permittivity is from r²SCAN in VASP.", "check_against_measurements": {"summary": "Barriers for holes were compared with 18 photoemission values from three groups, mostly of simple oxides on GaN. A change of insulator within one group's values was 0.63 eV off, against 1.03 eV for predicting no change, but among the metal oxides alone it was hardly better than predicting no change. Barriers for electrons failed the same check (1.6 eV off, no better than no change), and oxynitrides, the interface's own dipole and the other properties are unchecked.", "properties": {"barrier for holes": {"bar": "missed, with an error in a change of 0.63 eV, where 0.5 was allowed and predicting no change gives 1.03", "least_change_taken_as_resolved": "0.65 eV"}}, "failed": {"barrier for electrons": "an error in a change of 1.63 eV, against a bar of 0.50 and 1.60 for predicting no change"}}, "known_limit": "Against 12 measured cases on GaN and SiC, ten of this method's conduction edges were within about 0.8 eV, as often high as low. MgO's was about 3 eV too low, and that of an oxide of Al and Ti 1.5 eV too high. So a change in the barrier for electrons between insulators was no better than predicting none.", "caveats": ["By our own rule, a cell is partly crystallised if its cations' strongest Bragg peak is over half a perfect crystal's. Glassy ones have 0.15 to 0.4 of it, and some lie between.", "The hybrid's gaps of these glasses can miss those of real films by about 2 eV either way. Silica's is 9.9 eV against a measured 8.9 (Afanas'ev and Stesmans, 2000), and MgO's barriers on GaN are 2.3 eV for holes and 0.1 for electrons, against a measured 1.2 and 2.8 (Supardan and colleagues, 2019)."], "quench_ps": 13.8, "partly_crystallised": false, "density_g_cm3": 3.339, "optical_permittivity_zz": 3.415, "gap_ev": {"r2scan": 4.293, "hse06": 5.447, "dielectric_dependent_pbe0": 6.612, "dielectric_dependent_pbe0_with_vibrations": 6.037}, "cations": {"Al": {"anions_around": 4.304, "median_bond_angstrom": 1.778}, "Sc": {"anions_around": 6.174, "median_bond_angstrom": 2.142}}, "largest_force_left_ev_angstrom": 0.034, "structure_from_learned_potential": {"lattice_angstrom": [[11.172, 0.0, 0.0], [0.0, 11.172, 0.0], [0.0, 0.0, 11.172]], "sites_fractional": [["O", 0.5575, 0.281, 0.6874], ["O", 0.9622, 0.4288, 0.8779], ["O", 0.9222, 0.2607, 0.7241], ["O", 0.8498, 0.1183, 0.0687], ["Al", 0.9094, 0.973, 0.0965], ["O", 0.1683, 0.072, 0.3523], ["O", 0.7269, 0.7635, 0.5967], ["Al", 0.6752, 0.1789, 0.7109], ["Sc", 0.6805, 0.4653, 0.0544], ["Al", 0.8006, 0.5518, 0.3166], ["O", 0.9364, 0.9196, 0.237], ["Al", 0.6144, 0.7047, 0.7072], ["Sc", 0.2901, 0.9402, 0.3618], ["O", 0.4436, 0.0244, 0.3116], ["Al", 0.4592, 0.6393, 0.9564], ["O", 0.9083, 0.8859, 0.465], ["Al", 0.9947, 0.4196, 0.696], ["Sc", 0.6841, 0.7911, 0.0095], ["Al", 0.3528, 0.0989, 0.9168], ["Al", 0.5973, 0.9802, 0.2847], ["O", 0.0628, 0.1542, 0.165], ["O", 0.1808, 0.318, 0.3905], ["O", 0.7221, 0.1883, 0.8617], ["O", 0.1407, 0.1119, 0.6734], ["Sc", 0.9873, 0.0307, 0.3711], ["Sc", 0.9129, 0.6806, 0.6117], ["O", 0.8356, 0.3445, 0.0747], ["O", 0.0046, 0.3616, 0.2277], ["O", 0.7689, 0.6981, 0.3613], ["O", 0.1904, 0.547, 0.3011], ["O", 0.3722, 0.7736, 0.9332], ["Al", 0.1718, 0.2141, 0.2688], ["O", 0.6532, 0.0229, 0.6945], ["Sc", 0.0302, 0.4668, 0.3769], ["Sc", 0.8809, 0.256, 0.907], ["O", 0.6147, 0.851, 0.192], ["Sc", 0.4254, 0.3521, 0.9763], ["Sc", 0.8628, 0.2695, 0.4811], ["O", 0.3369, 0.3799, 0.5625], ["O", 0.5292, 0.7505, 0.4187], ["O", 0.9563, 0.6954, 0.8285], ["O", 0.9457, 0.1068, 0.5329], ["O", 0.3436, 0.7806, 0.2333], ["O", 0.1938, 0.5906, 0.8615], ["Al", 0.2186, 0.5576, 0.0085], ["Sc", 0.3089, 0.4485, 0.3899], ["O", 0.0432, 0.9613, 0.013], ["O", 0.5268, 0.3556, 0.1377], ["O", 0.1418, 0.835, 0.8581], ["O", 0.5928, 0.3986, 0.9179], ["Sc", 0.9704, 0.4733, 0.0917], ["Sc", 0.5093, 0.716, 0.2333], ["Sc", 0.7914, 0.9951, 0.5652], ["Sc", 0.1688, 0.739, 0.5328], ["O", 0.5053, 0.8268, 0.7181], ["Sc", 0.945, 0.7654, 0.3353], ["O", 0.9025, 0.9999, 0.7433], ["O", 0.9334, 0.5877, 0.2342], ["O", 0.2605, 0.0256, 0.0222], ["O", 0.2858, 0.2417, 0.906], ["Al", 0.2692, 0.0261, 0.6421], ["Al", 0.1187, 0.099, 0.0288], ["O", 0.6286, 0.1035, 0.1914], ["Al", 0.9129, 0.2325, 0.1788], ["O", 0.1418, 0.4224, 0.0236], ["O", 0.0477, 0.7939, 0.6503], ["O", 0.5494, 0.6203, 0.8303], ["O", 0.6801, 0.4956, 0.2386], ["O", 0.1503, 0.3628, 0.7368], ["O", 0.084, 0.5681, 0.6654], ["O", 0.2653, 0.9065, 0.5372], ["O", 0.0202, 0.3634, 0.5417], ["O", 0.8068, 0.576, 0.9922], ["Al", 0.3595, 0.8236, 0.7799], ["Al", 0.6791, 0.7917, 0.4486], ["Al", 0.4649, 0.625, 0.4858], ["Sc", 0.2646, 0.5188, 0.6995], ["O", 0.4781, 0.1601, 0.9962], ["O", 0.5713, 0.6507, 0.0695], ["Al", 0.1154, 0.6987, 0.7727], ["Sc", 0.4675, 0.2512, 0.5381], ["O", 0.8433, 0.4377, 0.4121], ["Al", 0.1497, 0.3249, 0.8925], ["O", 0.3707, 0.5311, 0.0314], ["Al", 0.9858, 0.1191, 0.6858], ["O", 0.8511, 0.5231, 0.7001], ["O", 0.0552, 0.1998, 0.9256], ["O", 0.1652, 0.6831, 0.095], ["Al", 0.5497, 0.4212, 0.2775], ["Sc", 0.6541, 0.105, 0.0131], ["O", 0.3097, 0.6029, 0.506], ["Al", 0.8776, 0.5629, 0.853], ["O", 0.3412, 0.9923, 0.7855], ["O", 0.5529, 0.5838, 0.6081], ["Sc", 0.1877, 0.2687, 0.5745], ["O", 0.2711, 0.7209, 0.698], ["O", 0.2988, 0.243, 0.186], ["O", 0.8811, 0.1761, 0.3239], ["O", 0.3383, 0.1424, 0.5636], ["Sc", 0.2144, 0.8454, 0.0107], ["O", 0.7289, 0.1842, 0.5606], ["O", 0.1427, 0.7994, 0.346], ["O", 0.4663, 0.5414, 0.3406], ["Al", 0.2109, 0.6933, 0.2482], ["Sc", 0.4608, 0.1861, 0.2076], ["Al", 0.617, 0.9132, 0.7946], ["O", 0.4913, 0.3047, 0.3662], ["O", 0.0031, 0.6419, 0.4609], ["O", 0.676, 0.9483, 0.4203], ["Sc", 0.956, 0.875, 0.8588], ["O", 0.708, 0.785, 0.8223], ["O", 0.8392, 0.868, 0.0068], ["O", 0.6017, 0.9486, 0.9464], ["O", 0.3839, 0.4396, 0.8083], ["Sc", 0.5449, 0.4531, 0.7529]]}, "structure_after_r2scan": {"lattice_angstrom": [[11.148, 0.313, 0.058], [0.313, 10.997, -0.092], [0.058, -0.092, 11.201]], "sites_fractional": [["O", 0.5483, 0.2723, 0.6969], ["O", 0.9498, 0.4389, 0.8895], ["O", 0.9225, 0.2677, 0.7324], ["O", 0.8501, 0.1329, 0.0707], ["Al", 0.9002, 0.9802, 0.0977], ["O", 0.1683, 0.0838, 0.3583], ["O", 0.7291, 0.7521, 0.5902], ["Al", 0.6732, 0.1715, 0.7182], ["Sc", 0.6776, 0.4746, 0.0568], ["Al", 0.8013, 0.5545, 0.3113], ["O", 0.9271, 0.9209, 0.2343], ["Al", 0.6253, 0.6927, 0.7017], ["Sc", 0.2928, 0.9451, 0.3614], ["O", 0.4437, 0.0235, 0.3068], ["Al", 0.4585, 0.6272, 0.9474], ["O", 0.9121, 0.8916, 0.4615], ["Al", 0.9928, 0.4221, 0.7072], ["Sc", 0.6807, 0.7794, 0.0017], ["Al", 0.3616, 0.0866, 0.9216], ["Al", 0.5991, 0.9742, 0.2812], ["O", 0.0582, 0.1375, 0.1718], ["O", 0.1827, 0.3262, 0.3956], ["O", 0.725, 0.1785, 0.8657], ["O", 0.1421, 0.1146, 0.6728], ["Sc", 0.9921, 0.0346, 0.3641], ["Sc", 0.9135, 0.6756, 0.6076], ["O", 0.842, 0.3589, 0.0851], ["O", 0.0272, 0.3499, 0.2266], ["O", 0.7721, 0.7045, 0.3562], ["O", 0.1939, 0.5487, 0.2998], ["O", 0.369, 0.7642, 0.9234], ["Al", 0.1601, 0.2277, 0.2653], ["O", 0.6502, 0.0173, 0.6897], ["Sc", 0.0361, 0.4681, 0.3806], ["Sc", 0.8762, 0.2601, 0.9129], ["O", 0.616, 0.8409, 0.1892], ["Sc", 0.4363, 0.3454, 0.9734], ["Sc", 0.8622, 0.2779, 0.488], ["O", 0.3356, 0.3775, 0.5664], ["O", 0.5277, 0.7504, 0.421], ["O", 0.9597, 0.7021, 0.8508], ["O", 0.9501, 0.1121, 0.5292], ["O", 0.3436, 0.7807, 0.2369], ["O", 0.1934, 0.5953, 0.8642], ["Al", 0.2216, 0.5558, 0.0076], ["Sc", 0.3138, 0.4477, 0.392], ["O", 0.0333, 0.9562, 0.0129], ["O", 0.5306, 0.3537, 0.1389], ["O", 0.1361, 0.8454, 0.8492], ["O", 0.6018, 0.3966, 0.9195], ["Sc", 0.9819, 0.4705, 0.0904], ["Sc", 0.511, 0.7099, 0.2332], ["Sc", 0.7953, 0.0009, 0.5596], ["Sc", 0.167, 0.7475, 0.5326], ["O", 0.5068, 0.8144, 0.7083], ["Sc", 0.9448, 0.7678, 0.3317], ["O", 0.899, 0.0104, 0.7362], ["O", 0.9361, 0.5831, 0.2314], ["O", 0.2581, 0.0186, 0.0181], ["O", 0.3014, 0.2361, 0.8971], ["Al", 0.2741, 0.0256, 0.6433], ["Al", 0.1127, 0.0901, 0.0314], ["O", 0.633, 0.0932, 0.1876], ["Al", 0.9135, 0.2369, 0.1825], ["O", 0.1491, 0.4199, 0.0179], ["O", 0.0352, 0.7935, 0.6538], ["O", 0.5672, 0.617, 0.8311], ["O", 0.6765, 0.5006, 0.2421], ["O", 0.151, 0.3617, 0.7427], ["O", 0.0755, 0.5672, 0.6732], ["O", 0.2661, 0.9052, 0.5369], ["O", 0.0171, 0.3652, 0.5494], ["O", 0.7882, 0.6032, 0.9958], ["Al", 0.3608, 0.8162, 0.7732], ["Al", 0.6745, 0.7921, 0.4495], ["Al", 0.4652, 0.6254, 0.4869], ["Sc", 0.2637, 0.5161, 0.7015], ["O", 0.4813, 0.1525, 0.0047], ["O", 0.5627, 0.6454, 0.0659], ["Al", 0.1094, 0.7013, 0.7752], ["Sc", 0.4704, 0.2443, 0.5405], ["O", 0.849, 0.445, 0.4105], ["Al", 0.1603, 0.3139, 0.8926], ["O", 0.3735, 0.5249, 0.0306], ["Al", 0.9867, 0.1234, 0.6817], ["O", 0.8443, 0.5337, 0.709], ["O", 0.0586, 0.2016, 0.9325], ["O", 0.166, 0.6846, 0.097], ["Al", 0.5529, 0.4168, 0.2793], ["Sc", 0.6618, 0.0798, 0.0101], ["O", 0.3098, 0.605, 0.5051], ["Al", 0.868, 0.5802, 0.8606], ["O", 0.3443, 0.9859, 0.7839], ["O", 0.5573, 0.5736, 0.6045], ["Sc", 0.1887, 0.2682, 0.5724], ["O", 0.2657, 0.7184, 0.6958], ["O", 0.2936, 0.2413, 0.1866], ["O", 0.8785, 0.1876, 0.3272], ["O", 0.3434, 0.1366, 0.562], ["Sc", 0.2094, 0.839, 0.0009], ["O", 0.7304, 0.1901, 0.5696], ["O", 0.1394, 0.8074, 0.3461], ["O", 0.4661, 0.5417, 0.3414], ["Al", 0.2133, 0.6961, 0.2489], ["Sc", 0.4596, 0.1834, 0.2029], ["Al", 0.6105, 0.906, 0.7851], ["O", 0.4915, 0.304, 0.3682], ["O", 0.0108, 0.6432, 0.4585], ["O", 0.6726, 0.9492, 0.4203], ["Sc", 0.9473, 0.8847, 0.8546], ["O", 0.7166, 0.7815, 0.8133], ["O", 0.8057, 0.9081, 0.0004], ["O", 0.5754, 0.9381, 0.9345], ["O", 0.3932, 0.4533, 0.8101], ["Sc", 0.555, 0.4495, 0.7514]]}, "run_times": ["r²SCAN and HSE06 on the channel's crystal in our DFT code (4 atoms): 11 s on 16 vCPUs (Intel Xeon).", "melt and quench of the insulator on the channel with PET-MAD, 10 runs (297 atoms): 709 to 1,213 s each on 16 vCPUs (AMD EPYC, Intel Xeon).", "r²SCAN relaxation of the stack in our DFT code, 10 runs (387 atoms): 383 to 1,516 s each on 16 vCPUs (AMD EPYC, Intel Xeon).", "melt, quench and vibrations of the glass with PET-MAD, on its energy's gradient, 6 runs (115 atoms): 4,262 to 4,514 s each on 4 vCPUs (AMD EPYC).", "r²SCAN relaxation of the glass in our DFT code, 6 runs (115 atoms): 136 to 219 s each on 16 vCPUs (AMD EPYC, Intel Xeon).", "levels of the glass in our DFT code, once with HSE06 and twice with dielectric-dependent PBE0, 6 runs (115 atoms): 196 to 731 s each on 16 vCPUs (AMD EPYC, Intel Xeon)."]}